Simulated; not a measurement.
{"material": "amorphous AlNdO₃ on 4H-SiC", "family": "amorphous insulators on GaN and silicon carbide", "design": {"channel": "4H-SiC", "host": "Al", "guest": "Nd", "share": 0.5, "nitrogen": 0}, "what": "one periodic stack of amorphous AlNdO₃ and 4H-SiC(0001), with two interfaces", "formula": "Al20Nd20C120H24O72Si120", "method": "Quenched from the melt with the learned potential PET-MAD, and partly relaxed in r²SCAN (our DFT code) with the channel's inner planes held. The barriers use this stack's line-up, HSE06 edges for the channel, and dielectric-dependent PBE0 edges for the vibrating glass. The channel is two mirrored halves, whose backs are capped with hydrogen and face each other across a gap.", "check_against_measurements": {"summary": "Barriers for holes were compared with 18 photoemission values from three groups, mostly of simple oxides on GaN. A change of insulator within one group's values was 0.63 eV off, against 1.03 eV for predicting no change, but among the metal oxides alone it was hardly better than predicting no change. Barriers for electrons failed the same check (1.6 eV off, no better than no change), and oxynitrides, the interface's own dipole and the other properties are unchecked.", "properties": {"barrier for holes": {"bar": "missed, with an error in a change of 0.63 eV, where 0.5 was allowed and predicting no change gives 1.03", "least_change_taken_as_resolved": "0.65 eV"}}, "failed": {"barrier for electrons": "an error in a change of 1.63 eV, against a bar of 0.50 and 1.60 for predicting no change"}}, "known_limit": "Against 12 measured cases on GaN and SiC, ten of this method's conduction edges were within about 0.8 eV, as often high as low. MgO's was about 3 eV too low, and that of an oxide of Al and Ti 1.5 eV too high. So a change in the barrier for electrons between insulators was no better than predicting none. Where our DFT code holds a lanthanide's 4f shell in the core, it uses pslibrary's PAW files with an added f projector. That projector was set by agreement with VASP, so a repeat in VASP isn't wholly independent.", "caveats": ["The learned potential treated Nd as La. DFT has Nd with its 4f shell in the core, so the edges leave out any 4f levels.", "By our own rule, a cell is partly crystallised if its cations' strongest Bragg peak is over half a perfect crystal's. Glassy ones have 0.15 to 0.4 of it, and some lie between.", "The hybrid's gaps of these glasses can miss those of real films by about 2 eV either way. Silica's is 9.9 eV against a measured 8.9 (Afanas'ev and Stesmans, 2000), and MgO's barriers on GaN are 2.3 eV for holes and 0.1 for electrons, against a measured 1.2 and 2.8 (Supardan and colleagues, 2019)."], "against_photoemission": "This very pair wasn't compared. In the check's Al₂O₃ on 4H-SiC, the insulator's conduction edge over the channel's valence edge is 0.82 eV below one group's measured value, and the barrier for holes is 0.71 eV above one group's measured value. In the check's Al₂Hf₂O₇ on 4H-SiC, the insulator's conduction edge over the channel's valence edge is 0.24 eV below one group's measured value, and the barrier for holes is 1.01 eV above one group's measured value. This design may miss by another amount.", "quench_ps": 13.8, "partly_crystallised": false, "strongest_bragg_peak_of_the_cations": 0.257, "barriers_ev": {"electrons": 1.069, "holes": 1.879}, "r2scan_gap_at_one_k_point_ev": 1.491, "largest_force_left_ev_angstrom": 0.287, "structure_from_learned_potential": {"lattice_angstrom": [[9.228, 5.328, 0.0], [-9.228, 5.328, 0.0], [0.0, 0.0, 46.267]], "sites_fractional": [["Si", 0.0011, 0.5034, 0.5847], ["Si", 0.1662, 0.8369, 0.593], ["Si", 0.0019, 0.0039, 0.5926], ["Si", 0.169, 0.3362, 0.5925], ["Si", 0.3395, 0.6698, 0.5923], ["Si", 0.3343, 0.1719, 0.5919], ["Si", 0.5002, 0.5011, 0.5914], ["Si", 0.669, 0.8402, 0.592], ["Si", 0.4956, 0.9991, 0.5932], ["Si", 0.6644, 0.3384, 0.5934], ["Si", 0.8333, 0.6726, 0.5941], ["Si", 0.8312, 0.1686, 0.592], ["C", 0.1702, 0.6696, 0.5794], ["C", 0.3322, 0.0022, 0.5785], ["C", 0.1663, 0.1699, 0.5786], ["C", 0.3344, 0.5018, 0.5782], ["C", 0.5009, 0.836, 0.5784], ["C", 0.5018, 0.3372, 0.578], ["C", 0.6669, 0.6701, 0.5793], ["C", 0.8353, 0.0048, 0.5781], ["C", 0.6649, 0.1702, 0.58], ["C", 0.8339, 0.5044, 0.5793], ["C", 0.999, 0.8351, 0.5793], ["C", 0.0001, 0.3349, 0.579], ["Si", 0.1681, 0.668, 0.5374], ["Si", 0.3331, 0.0006, 0.5381], ["Si", 0.1666, 0.167, 0.538], ["Si", 0.3341, 0.5002, 0.5377], ["Si", 0.5003, 0.8338, 0.5379], ["Si", 0.5001, 0.3336, 0.5377], ["Si", 0.6668, 0.6676, 0.5382], ["Si", 0.8335, 0.0005, 0.5377], ["Si", 0.6654, 0.1667, 0.5385], ["Si", 0.8327, 0.5008, 0.5374], ["Si", 0.9996, 0.8341, 0.5383], ["Si", 1.0, 0.3327, 0.5372], ["C", 0.1667, 0.5, 0.5244], ["C", 0.3333, 0.8333, 0.5244], ["C", 0.1667, 1.0, 0.5244], ["C", 0.3333, 0.3333, 0.5244], ["C", 0.5, 0.6667, 0.5244], ["C", 0.5, 0.1667, 0.5244], ["C", 0.6667, 0.5, 0.5244], ["C", 0.8333, 0.8333, 0.5244], ["C", 0.6667, 1.0, 0.5244], ["C", 0.8333, 0.3333, 0.5244], ["C", 0.0, 0.6667, 0.5244], ["C", 0.0, 0.1667, 0.5244], ["Si", 0.1667, 0.5, 0.4835], ["Si", 0.3333, 0.8333, 0.4835], ["Si", 0.1667, 1.0, 0.4835], ["Si", 0.3333, 0.3333, 0.4835], ["Si", 0.5, 0.6667, 0.4835], ["Si", 0.5, 0.1667, 0.4835], ["Si", 0.6667, 0.5, 0.4835], ["Si", 0.8333, 0.8333, 0.4835], ["Si", 0.6667, 1.0, 0.4835], ["Si", 0.8333, 0.3333, 0.4835], ["Si", 0.0, 0.6667, 0.4835], ["Si", 0.0, 0.1667, 0.4835], ["C", 0.1667, 0.6667, 0.4698], ["C", 0.3333, 0.0, 0.4698], ["C", 0.1667, 0.1667, 0.4698], ["C", 0.3333, 0.5, 0.4698], ["C", 0.5, 0.8333, 0.4698], ["C", 0.5, 0.3333, 0.4698], ["C", 0.6667, 0.6667, 0.4698], ["C", 0.8333, 0.0, 0.4698], ["C", 0.6667, 0.1667, 0.4698], ["C", 0.8333, 0.5, 0.4698], ["C", 0.0, 0.8333, 0.4698], ["C", 0.0, 0.3333, 0.4698], ["Si", 0.1667, 0.6667, 0.429], ["Si", 0.3333, 0.0, 0.429], ["Si", 0.1667, 0.1667, 0.429], ["Si", 0.3333, 0.5, 0.429], ["Si", 0.5, 0.8333, 0.429], ["Si", 0.5, 0.3333, 0.429], ["Si", 0.6667, 0.6667, 0.429], ["Si", 0.8333, 0.0, 0.429], ["Si", 0.6667, 0.1667, 0.429], ["Si", 0.8333, 0.5, 0.429], ["Si", 0.0, 0.8333, 0.429], ["Si", 0.0, 0.3333, 0.429], ["C", 1.0, 0.5, 0.4156], ["C", 0.1667, 0.8333, 0.4156], ["C", 0.0, 0.0, 0.4156], ["C", 0.1667, 0.3333, 0.4156], ["C", 0.3333, 0.6667, 0.4156], ["C", 0.3333, 0.1667, 0.4156], ["C", 0.5, 0.5, 0.4156], ["C", 0.6667, 0.8333, 0.4156], ["C", 0.5, 1.0, 0.4156], ["C", 0.6667, 0.3333, 0.4156], ["C", 0.8333, 0.6667, 0.4156], ["C", 0.8333, 0.1667, 0.4156], ["Si", 1.0, 0.5, 0.3746], ["Si", 0.1667, 0.8333, 0.3746], ["Si", 0.0, 0.0, 0.3746], ["Si", 0.1667, 0.3333, 0.3746], ["Si", 0.3333, 0.6667, 0.3746], ["Si", 0.3333, 0.1667, 0.3746], ["Si", 0.5, 0.5, 0.3746], ["Si", 0.6667, 0.8333, 0.3746], ["Si", 0.5, 1.0, 0.3746], ["Si", 0.6667, 0.3333, 0.3746], ["Si", 0.8333, 0.6667, 0.3746], ["Si", 0.8333, 0.1667, 0.3746], ["C", 0.1667, 0.6667, 0.361], ["C", 0.3333, 0.0, 0.361], ["C", 0.1667, 0.1667, 0.361], ["C", 0.3333, 0.5, 0.361], ["C", 0.5, 0.8333, 0.361], ["C", 0.5, 0.3333, 0.361], ["C", 0.6667, 0.6667, 0.361], ["C", 0.8333, 0.0, 0.361], ["C", 0.6667, 0.1667, 0.361], ["C", 0.8333, 0.5, 0.361], ["C", 0.0, 0.8333, 0.361], ["C", 0.0, 0.3333, 0.361], ["H", 0.1667, 0.6667, 0.3379], ["H", 0.3333, 0.0, 0.3379], ["H", 0.1667, 0.1667, 0.3379], ["H", 0.3333, 0.5, 0.3379], ["H", 0.5, 0.8333, 0.3379], ["H", 0.5, 0.3333, 0.3379], ["H", 0.6667, 0.6667, 0.3379], ["H", 0.8333, 0.0, 0.3379], ["H", 0.6667, 0.1667, 0.3379], ["H", 0.8333, 0.5, 0.3379], ["H", 0.0, 0.8333, 0.3379], ["H", 0.0, 0.3333, 0.3379], ["Si", 0.0007, 0.4996, 0.0012], ["Si", 0.1683, 0.833, 0.0], ["Si", 0.9996, 0.9982, 0.9997], ["Si", 0.1713, 0.3323, 0.0023], ["Si", 0.3337, 0.6658, 0.9982], ["Si", 0.3314, 0.1648, 0.0012], ["Si", 0.5055, 0.5053, 0.9992], ["Si", 0.6687, 0.837, 0.9996], ["Si", 0.5001, 0.9989, 0.0017], ["Si", 0.6651, 0.3332, 0.9984], ["Si", 0.8384, 0.6665, 0.9996], ["Si", 0.8358, 0.1673, 0.0004], ["C", 0.1677, 0.6666, 0.0131], ["C", 0.3338, 0.9994, 0.0144], ["C", 0.1661, 0.164, 0.0143], ["C", 0.3375, 0.502, 0.0132], ["C", 0.4998, 0.8319, 0.0133], ["C", 0.5, 0.3344, 0.0128], ["C", 0.6714, 0.6702, 0.0129], ["C", 0.835, 0.0015, 0.0136], ["C", 0.6683, 0.1678, 0.0127], ["C", 0.8325, 0.4974, 0.0133], ["C", 0.0026, 0.8338, 0.0134], ["C", 0.0023, 0.3334, 0.0141], ["Si", 0.167, 0.6669, 0.0543], ["Si", 0.333, 0.9996, 0.0549], ["Si", 0.1663, 0.1658, 0.0549], ["Si", 0.3346, 0.5009, 0.0543], ["Si", 0.4997, 0.8326, 0.0543], ["Si", 0.5002, 0.3339, 0.0541], ["Si", 0.6675, 0.6674, 0.0541], ["Si", 0.8336, 0.0001, 0.0544], ["Si", 0.6672, 0.1673, 0.0543], ["Si", 0.8328, 0.4994, 0.0543], ["Si", 0.0004, 0.8334, 0.0543], ["Si", 0.0001, 0.3332, 0.0549], ["C", 0.1667, 0.5, 0.0679], ["C", 0.3333, 0.8333, 0.0679], ["C", 0.1667, 1.0, 0.0679], ["C", 0.3333, 0.3333, 0.0679], ["C", 0.5, 0.6667, 0.0679], ["C", 0.5, 0.1667, 0.0679], ["C", 0.6667, 0.5, 0.0679], ["C", 0.8333, 0.8333, 0.0679], ["C", 0.6667, 1.0, 0.0679], ["C", 0.8333, 0.3333, 0.0679], ["C", 0.0, 0.6667, 0.0679], ["C", 0.0, 0.1667, 0.0679], ["Si", 0.1667, 0.5, 0.1088], ["Si", 0.3333, 0.8333, 0.1088], ["Si", 0.1667, 1.0, 0.1088], ["Si", 0.3333, 0.3333, 0.1088], ["Si", 0.5, 0.6667, 0.1088], ["Si", 0.5, 0.1667, 0.1088], ["Si", 0.6667, 0.5, 0.1088], ["Si", 0.8333, 0.8333, 0.1088], ["Si", 0.6667, 1.0, 0.1088], ["Si", 0.8333, 0.3333, 0.1088], ["Si", 0.0, 0.6667, 0.1088], ["Si", 0.0, 0.1667, 0.1088], ["C", 0.1667, 0.6667, 0.1225], ["C", 0.3333, 0.0, 0.1225], ["C", 0.1667, 0.1667, 0.1225], ["C", 0.3333, 0.5, 0.1225], ["C", 0.5, 0.8333, 0.1225], ["C", 0.5, 0.3333, 0.1225], ["C", 0.6667, 0.6667, 0.1225], ["C", 0.8333, 0.0, 0.1225], ["C", 0.6667, 0.1667, 0.1225], ["C", 0.8333, 0.5, 0.1225], ["C", 0.0, 0.8333, 0.1225], ["C", 0.0, 0.3333, 0.1225], ["Si", 0.1667, 0.6667, 0.1633], ["Si", 0.3333, 0.0, 0.1633], ["Si", 0.1667, 0.1667, 0.1633], ["Si", 0.3333, 0.5, 0.1633], ["Si", 0.5, 0.8333, 0.1633], ["Si", 0.5, 0.3333, 0.1633], ["Si", 0.6667, 0.6667, 0.1633], ["Si", 0.8333, 0.0, 0.1633], ["Si", 0.6667, 0.1667, 0.1633], ["Si", 0.8333, 0.5, 0.1633], ["Si", 0.0, 0.8333, 0.1633], ["Si", 0.0, 0.3333, 0.1633], ["C", 1.0, 0.5, 0.1767], ["C", 0.1667, 0.8333, 0.1767], ["C", 0.0, 0.0, 0.1767], ["C", 0.1667, 0.3333, 0.1767], ["C", 0.3333, 0.6667, 0.1767], ["C", 0.3333, 0.1667, 0.1767], ["C", 0.5, 0.5, 0.1767], ["C", 0.6667, 0.8333, 0.1767], ["C", 0.5, 1.0, 0.1767], ["C", 0.6667, 0.3333, 0.1767], ["C", 0.8333, 0.6667, 0.1767], ["C", 0.8333, 0.1667, 0.1767], ["Si", 1.0, 0.5, 0.2177], ["Si", 0.1667, 0.8333, 0.2177], ["Si", 0.0, 0.0, 0.2177], ["Si", 0.1667, 0.3333, 0.2177], ["Si", 0.3333, 0.6667, 0.2177], ["Si", 0.3333, 0.1667, 0.2177], ["Si", 0.5, 0.5, 0.2177], ["Si", 0.6667, 0.8333, 0.2177], ["Si", 0.5, 1.0, 0.2177], ["Si", 0.6667, 0.3333, 0.2177], ["Si", 0.8333, 0.6667, 0.2177], ["Si", 0.8333, 0.1667, 0.2177], ["C", 0.1667, 0.6667, 0.2313], ["C", 0.3333, 0.0, 0.2313], ["C", 0.1667, 0.1667, 0.2313], ["C", 0.3333, 0.5, 0.2313], ["C", 0.5, 0.8333, 0.2313], ["C", 0.5, 0.3333, 0.2313], ["C", 0.6667, 0.6667, 0.2313], ["C", 0.8333, 0.0, 0.2313], ["C", 0.6667, 0.1667, 0.2313], ["C", 0.8333, 0.5, 0.2313], ["C", 0.0, 0.8333, 0.2313], ["C", 0.0, 0.3333, 0.2313], ["H", 0.1667, 0.6667, 0.2544], ["H", 0.3333, 0.0, 0.2544], ["H", 0.1667, 0.1667, 0.2544], ["H", 0.3333, 0.5, 0.2544], ["H", 0.5, 0.8333, 0.2544], ["H", 0.5, 0.3333, 0.2544], ["H", 0.6667, 0.6667, 0.2544], ["H", 0.8333, 0.0, 0.2544], ["H", 0.6667, 0.1667, 0.2544], ["H", 0.8333, 0.5, 0.2544], ["H", 0.0, 0.8333, 0.2544], ["H", 0.0, 0.3333, 0.2544], ["Nd", 0.137, 0.1449, 0.9283], ["Nd", 0.0391, 0.6461, 0.9249], ["O", 0.6691, 0.3664, 0.628], ["O", 0.878, 0.48, 0.7757], ["Nd", 0.3386, 0.274, 0.7577], ["O", 0.4935, 0.4982, 0.6279], ["O", 0.0582, 0.3958, 0.8185], ["O", 0.7908, 0.6182, 0.7306], ["Al", 0.3372, 0.0017, 0.951], ["Nd", 0.5173, 0.8509, 0.6672], ["Nd", 0.4227, 0.3774, 0.8403], ["O", 0.4034, 0.9277, 0.7907], ["Nd", 0.2414, 0.6256, 0.8528], ["Al", 0.491, 0.5762, 0.6998], ["Al", 0.8585, 0.6723, 0.8324], ["O", 0.9951, 0.9946, 0.9644], ["O", 0.856, 0.1732, 0.7784], ["O", 0.475, 0.4201, 0.7148], ["Nd", 0.2946, 0.012, 0.6579], ["O", 0.5952, 0.7844, 0.9058], ["O", 0.3334, 0.5335, 0.6794], ["O", 0.6736, 0.854, 0.9645], ["O", 0.43, 0.3343, 0.9199], ["O", 0.3762, 0.0412, 0.9146], ["Al", 0.2269, 0.895, 0.7183], ["O", 0.6533, 0.3347, 0.9629], ["O", 0.0807, 0.3521, 0.9179], ["O", 0.6752, 0.0807, 0.8788], ["O", 0.7056, 0.5351, 0.8498], ["O", 0.4889, 0.001, 0.9659], ["O", 0.8519, 0.6635, 0.9647], ["O", 0.371, 0.064, 0.7307], ["Al", 0.4147, 0.1992, 0.8964], ["O", 0.8166, 0.914, 0.7396], ["O", 0.7294, 0.2277, 0.8275], ["O", 0.2822, 0.6388, 0.7956], ["O", 0.8394, 0.1688, 0.6275], ["O", 0.5214, 0.5174, 0.9635], ["O", 0.0028, 0.4859, 0.9652], ["Al", 0.5391, 0.0984, 0.7169], ["O", 0.6032, 0.4214, 0.7637], ["Nd", 0.1765, 0.5724, 0.7143], ["Al", 0.6313, 0.8635, 0.7445], ["Al", 0.1931, 0.4481, 0.79], ["O", 0.7113, 0.4672, 0.6799], ["O", 0.6284, 0.0237, 0.7356], ["O", 0.9, 0.1002, 0.8346], ["Nd", 0.6596, 0.2381, 0.7761], ["O", 0.4844, 0.9842, 0.6278], ["O", 0.3528, 0.6621, 0.6276], ["Nd", 0.8097, 0.7967, 0.9306], ["Nd", 0.9382, 0.258, 0.8775], ["O", 0.8898, 0.4461, 0.8871], ["O", 0.3058, 0.8228, 0.6931], ["Al", 0.5893, 0.4273, 0.9416], ["O", 0.033, 0.8548, 0.9085], ["O", 0.714, 0.5351, 0.9136], ["O", 0.5132, 0.724, 0.7205], ["Al", 0.7788, 0.5662, 0.7671], ["Nd", 0.8668, 0.8156, 0.6985], ["Al", 0.6624, 0.5343, 0.6493], ["Nd", 0.9279, 0.9652, 0.79], ["O", 0.5763, 0.2786, 0.8754], ["O", 0.5506, 0.0852, 0.6797], ["O", 0.4811, 0.7871, 0.8369], ["O", 0.3331, 0.4908, 0.869], ["O", 0.1318, 0.7449, 0.7403], ["O", 0.8147, 0.6615, 0.6288], ["Nd", 0.3722, 0.5696, 0.9215], ["O", 0.0289, 0.6835, 0.8394], ["O", 0.4405, 0.2118, 0.8004], ["O", 0.1841, 0.8424, 0.964], ["O", 0.6666, 0.284, 0.7227], ["O", 0.0902, 0.1186, 0.7576], ["O", 0.178, 0.3559, 0.6274], ["Al", 0.4565, 0.8009, 0.7996], ["O", 0.8501, 0.1827, 0.964], ["O", 0.6298, 0.656, 0.6737], ["O", 0.9928, 0.0072, 0.6278], ["Al", 0.5912, 0.1419, 0.8544], ["O", 0.1626, 0.3238, 0.9667], ["Nd", 0.9385, 0.1815, 0.7315], ["O", 0.4046, 0.0307, 0.8466], ["Al", 0.3492, 0.0308, 0.8103], ["O", 0.6084, 0.8264, 0.7814], ["O", 0.8901, 0.0499, 0.9062], ["O", 0.2655, 0.1751, 0.8754], ["Al", 0.8912, 0.2336, 0.8137], ["O", 0.1592, 0.9534, 0.8083], ["Al", 0.6529, 0.4427, 0.7175], ["Nd", 0.7744, 0.293, 0.6683], ["O", 0.3368, 0.184, 0.6262], ["O", 0.3163, 0.1436, 0.9657], ["Al", 0.7336, 0.4567, 0.8815], ["O", 0.8873, 0.8396, 0.8452], ["O", 0.1574, 0.4157, 0.7527], ["O", 0.1144, 0.9323, 0.6963], ["O", 0.978, 0.3708, 0.698], ["Al", 0.3319, 0.4984, 0.6427], ["Nd", 0.1295, 0.9261, 0.8624], ["Al", 0.0144, 0.3369, 0.9528], ["O", 0.3305, 0.6601, 0.9632], ["Al", 0.8472, 0.0171, 0.6423], ["O", 0.3137, 0.3904, 0.8001], ["Nd", 0.6472, 0.0054, 0.9292], ["Nd", 0.699, 0.879, 0.8598], ["O", 0.2369, 0.676, 0.9003], ["Nd", 0.0998, 0.7064, 0.7879], ["O", 0.8471, 0.7007, 0.7943], ["O", 0.1631, 0.829, 0.6273], ["O", 0.6849, 0.8667, 0.6271], ["O", 0.8141, 0.0048, 0.679]]}, "structure_after_r2scan": {"lattice_angstrom": [[9.228, 5.328, 0.0], [-9.228, 5.328, 0.0], [0.0, 0.0, 46.267]], "sites_fractional": [["Si", 0.0005, 0.5025, 0.5848], ["Si", 0.1645, 0.8347, 0.5933], ["Si", 0.0001, 0.002, 0.5931], ["Si", 0.169, 0.3357, 0.5932], ["Si", 0.3388, 0.6691, 0.5925], ["Si", 0.333, 0.1693, 0.5932], ["Si", 0.5002, 0.4996, 0.592], ["Si", 0.6661, 0.8372, 0.5924], ["Si", 0.4951, 0.9989, 0.5944], ["Si", 0.665, 0.3361, 0.5933], ["Si", 0.8319, 0.6696, 0.5944], ["Si", 0.8303, 0.1666, 0.5922], ["C", 0.1697, 0.6685, 0.5793], ["C", 0.3317, 0.0008, 0.5791], ["C", 0.1656, 0.1686, 0.5793], ["C", 0.3344, 0.5011, 0.5786], ["C", 0.4998, 0.8359, 0.5789], ["C", 0.5007, 0.3351, 0.5787], ["C", 0.666, 0.6686, 0.5795], ["C", 0.8336, 0.0024, 0.5784], ["C", 0.6644, 0.1681, 0.5801], ["C", 0.8333, 0.5029, 0.579], ["C", 0.9978, 0.8337, 0.5797], ["C", 0.9996, 0.3336, 0.5794], ["Si", 0.168, 0.6677, 0.5374], ["Si", 0.333, 0.0004, 0.5386], ["Si", 0.1667, 0.1668, 0.5384], ["Si", 0.3343, 0.5, 0.538], ["Si", 0.5001, 0.8338, 0.5382], ["Si", 0.4997, 0.333, 0.5381], ["Si", 0.6666, 0.6674, 0.5384], ["Si", 0.8331, 1.0, 0.538], ["Si", 0.6651, 0.1661, 0.5387], ["Si", 0.8327, 0.5007, 0.5374], ["Si", 0.9994, 0.8339, 0.5386], ["Si", 0.9999, 0.3325, 0.5373], ["C", 0.1667, 0.5, 0.5244], ["C", 0.3333, 0.8333, 0.5244], ["C", 0.1667, 1.0, 0.5244], ["C", 0.3333, 0.3333, 0.5244], ["C", 0.5, 0.6667, 0.5244], ["C", 0.5, 0.1667, 0.5244], ["C", 0.6667, 0.5, 0.5244], ["C", 0.8333, 0.8333, 0.5244], ["C", 0.6667, 1.0, 0.5244], ["C", 0.8333, 0.3333, 0.5244], ["C", 0.0, 0.6667, 0.5244], ["C", 0.0, 0.1667, 0.5244], ["Si", 0.1667, 0.5, 0.4835], ["Si", 0.3333, 0.8333, 0.4835], ["Si", 0.1667, 1.0, 0.4835], ["Si", 0.3333, 0.3333, 0.4835], ["Si", 0.5, 0.6667, 0.4835], ["Si", 0.5, 0.1667, 0.4835], ["Si", 0.6667, 0.5, 0.4835], ["Si", 0.8333, 0.8333, 0.4835], ["Si", 0.6667, 1.0, 0.4835], ["Si", 0.8333, 0.3333, 0.4835], ["Si", 0.0, 0.6667, 0.4835], ["Si", 0.0, 0.1667, 0.4835], ["C", 0.1667, 0.6667, 0.4698], ["C", 0.3333, 0.0, 0.4698], ["C", 0.1667, 0.1667, 0.4698], ["C", 0.3333, 0.5, 0.4698], ["C", 0.5, 0.8333, 0.4698], ["C", 0.5, 0.3333, 0.4698], ["C", 0.6667, 0.6667, 0.4698], ["C", 0.8333, 0.0, 0.4698], ["C", 0.6667, 0.1667, 0.4698], ["C", 0.8333, 0.5, 0.4698], ["C", 0.0, 0.8333, 0.4698], ["C", 0.0, 0.3333, 0.4698], ["Si", 0.1667, 0.6667, 0.429], ["Si", 0.3333, 0.0, 0.429], ["Si", 0.1667, 0.1667, 0.429], ["Si", 0.3333, 0.5, 0.429], ["Si", 0.5, 0.8333, 0.429], ["Si", 0.5, 0.3333, 0.429], ["Si", 0.6667, 0.6667, 0.429], ["Si", 0.8333, 0.0, 0.429], ["Si", 0.6667, 0.1667, 0.429], ["Si", 0.8333, 0.5, 0.429], ["Si", 0.0, 0.8333, 0.429], ["Si", 0.0, 0.3333, 0.429], ["C", 1.0, 0.5, 0.4156], ["C", 0.1667, 0.8333, 0.4156], ["C", 0.0, 0.0, 0.4156], ["C", 0.1667, 0.3333, 0.4156], ["C", 0.3333, 0.6667, 0.4156], ["C", 0.3333, 0.1667, 0.4156], ["C", 0.5, 0.5, 0.4156], ["C", 0.6667, 0.8333, 0.4156], ["C", 0.5, 1.0, 0.4156], ["C", 0.6667, 0.3333, 0.4156], ["C", 0.8333, 0.6667, 0.4156], ["C", 0.8333, 0.1667, 0.4156], ["Si", 1.0, 0.5, 0.3746], ["Si", 0.1667, 0.8333, 0.3746], ["Si", 0.0, 0.0, 0.3746], ["Si", 0.1667, 0.3333, 0.3746], ["Si", 0.3333, 0.6667, 0.3746], ["Si", 0.3333, 0.1667, 0.3746], ["Si", 0.5, 0.5, 0.3746], ["Si", 0.6667, 0.8333, 0.3746], ["Si", 0.5, 1.0, 0.3746], ["Si", 0.6667, 0.3333, 0.3746], ["Si", 0.8333, 0.6667, 0.3746], ["Si", 0.8333, 0.1667, 0.3746], ["C", 0.1667, 0.6667, 0.361], ["C", 0.3333, 0.0, 0.361], ["C", 0.1667, 0.1667, 0.361], ["C", 0.3333, 0.5, 0.361], ["C", 0.5, 0.8333, 0.361], ["C", 0.5, 0.3333, 0.361], ["C", 0.6667, 0.6667, 0.361], ["C", 0.8333, 0.0, 0.361], ["C", 0.6667, 0.1667, 0.361], ["C", 0.8333, 0.5, 0.361], ["C", 0.0, 0.8333, 0.361], ["C", 0.0, 0.3333, 0.361], ["H", 0.1667, 0.6667, 0.3379], ["H", 0.3333, 0.0, 0.3379], ["H", 0.1667, 0.1667, 0.3379], ["H", 0.3333, 0.5, 0.3379], ["H", 0.5, 0.8333, 0.3379], ["H", 0.5, 0.3333, 0.3379], ["H", 0.6667, 0.6667, 0.3379], ["H", 0.8333, 0.0, 0.3379], ["H", 0.6667, 0.1667, 0.3379], ["H", 0.8333, 0.5, 0.3379], ["H", 0.0, 0.8333, 0.3379], ["H", 0.0, 0.3333, 0.3379], ["Si", 0.9993, 0.4969, 0.0007], ["Si", 0.1667, 0.8301, 0.9996], ["Si", 0.9974, 0.9948, 0.9994], ["Si", 0.1695, 0.3294, 0.0021], ["Si", 0.3328, 0.6628, 0.9971], ["Si", 0.329, 0.1624, 0.0009], ["Si", 0.5033, 0.503, 0.9992], ["Si", 0.6679, 0.8341, 0.9995], ["Si", 0.4985, 0.9971, 0.0011], ["Si", 0.6624, 0.3313, 0.9982], ["Si", 0.8374, 0.6641, 0.9993], ["Si", 0.8333, 0.1647, 0.0001], ["C", 0.1667, 0.664, 0.0126], ["C", 0.3326, 0.9973, 0.0141], ["C", 0.1642, 0.1616, 0.0142], ["C", 0.3353, 0.4995, 0.013], ["C", 0.4986, 0.8301, 0.0128], ["C", 0.4976, 0.3321, 0.0128], ["C", 0.6701, 0.6676, 0.0128], ["C", 0.8336, 0.9996, 0.0135], ["C", 0.6664, 0.1661, 0.0125], ["C", 0.8315, 0.4951, 0.013], ["C", 0.0016, 0.8313, 0.0133], ["C", 0.0006, 0.331, 0.0139], ["Si", 0.1669, 0.6664, 0.0539], ["Si", 0.3328, 0.9992, 0.0546], ["Si", 0.166, 0.1654, 0.0547], ["Si", 0.3342, 0.5005, 0.054], ["Si", 0.4993, 0.8322, 0.0539], ["Si", 0.4996, 0.3334, 0.0539], ["Si", 0.6675, 0.667, 0.0539], ["Si", 0.8334, 0.9999, 0.0542], ["Si", 0.6668, 0.1668, 0.054], ["Si", 0.8326, 0.499, 0.054], ["Si", 0.0003, 0.833, 0.0541], ["Si", 0.9998, 0.3327, 0.0546], ["C", 0.1667, 0.5, 0.0679], ["C", 0.3333, 0.8333, 0.0679], ["C", 0.1667, 1.0, 0.0679], ["C", 0.3333, 0.3333, 0.0679], ["C", 0.5, 0.6667, 0.0679], ["C", 0.5, 0.1667, 0.0679], ["C", 0.6667, 0.5, 0.0679], ["C", 0.8333, 0.8333, 0.0679], ["C", 0.6667, 1.0, 0.0679], ["C", 0.8333, 0.3333, 0.0679], ["C", 0.0, 0.6667, 0.0679], ["C", 0.0, 0.1667, 0.0679], ["Si", 0.1667, 0.5, 0.1088], ["Si", 0.3333, 0.8333, 0.1088], ["Si", 0.1667, 1.0, 0.1088], ["Si", 0.3333, 0.3333, 0.1088], ["Si", 0.5, 0.6667, 0.1088], ["Si", 0.5, 0.1667, 0.1088], ["Si", 0.6667, 0.5, 0.1088], ["Si", 0.8333, 0.8333, 0.1088], ["Si", 0.6667, 1.0, 0.1088], ["Si", 0.8333, 0.3333, 0.1088], ["Si", 0.0, 0.6667, 0.1088], ["Si", 0.0, 0.1667, 0.1088], ["C", 0.1667, 0.6667, 0.1225], ["C", 0.3333, 0.0, 0.1225], ["C", 0.1667, 0.1667, 0.1225], ["C", 0.3333, 0.5, 0.1225], ["C", 0.5, 0.8333, 0.1225], ["C", 0.5, 0.3333, 0.1225], ["C", 0.6667, 0.6667, 0.1225], ["C", 0.8333, 0.0, 0.1225], ["C", 0.6667, 0.1667, 0.1225], ["C", 0.8333, 0.5, 0.1225], ["C", 0.0, 0.8333, 0.1225], ["C", 0.0, 0.3333, 0.1225], ["Si", 0.1667, 0.6667, 0.1633], ["Si", 0.3333, 0.0, 0.1633], ["Si", 0.1667, 0.1667, 0.1633], ["Si", 0.3333, 0.5, 0.1633], ["Si", 0.5, 0.8333, 0.1633], ["Si", 0.5, 0.3333, 0.1633], ["Si", 0.6667, 0.6667, 0.1633], ["Si", 0.8333, 0.0, 0.1633], ["Si", 0.6667, 0.1667, 0.1633], ["Si", 0.8333, 0.5, 0.1633], ["Si", 0.0, 0.8333, 0.1633], ["Si", 0.0, 0.3333, 0.1633], ["C", 1.0, 0.5, 0.1767], ["C", 0.1667, 0.8333, 0.1767], ["C", 0.0, 0.0, 0.1767], ["C", 0.1667, 0.3333, 0.1767], ["C", 0.3333, 0.6667, 0.1767], ["C", 0.3333, 0.1667, 0.1767], ["C", 0.5, 0.5, 0.1767], ["C", 0.6667, 0.8333, 0.1767], ["C", 0.5, 1.0, 0.1767], ["C", 0.6667, 0.3333, 0.1767], ["C", 0.8333, 0.6667, 0.1767], ["C", 0.8333, 0.1667, 0.1767], ["Si", 1.0, 0.5, 0.2177], ["Si", 0.1667, 0.8333, 0.2177], ["Si", 0.0, 0.0, 0.2177], ["Si", 0.1667, 0.3333, 0.2177], ["Si", 0.3333, 0.6667, 0.2177], ["Si", 0.3333, 0.1667, 0.2177], ["Si", 0.5, 0.5, 0.2177], ["Si", 0.6667, 0.8333, 0.2177], ["Si", 0.5, 1.0, 0.2177], ["Si", 0.6667, 0.3333, 0.2177], ["Si", 0.8333, 0.6667, 0.2177], ["Si", 0.8333, 0.1667, 0.2177], ["C", 0.1667, 0.6667, 0.2313], ["C", 0.3333, 0.0, 0.2313], ["C", 0.1667, 0.1667, 0.2313], ["C", 0.3333, 0.5, 0.2313], ["C", 0.5, 0.8333, 0.2313], ["C", 0.5, 0.3333, 0.2313], ["C", 0.6667, 0.6667, 0.2313], ["C", 0.8333, 0.0, 0.2313], ["C", 0.6667, 0.1667, 0.2313], ["C", 0.8333, 0.5, 0.2313], ["C", 0.0, 0.8333, 0.2313], ["C", 0.0, 0.3333, 0.2313], ["H", 0.1667, 0.6667, 0.2544], ["H", 0.3333, 0.0, 0.2544], ["H", 0.1667, 0.1667, 0.2544], ["H", 0.3333, 0.5, 0.2544], ["H", 0.5, 0.8333, 0.2544], ["H", 0.5, 0.3333, 0.2544], ["H", 0.6667, 0.6667, 0.2544], ["H", 0.8333, 0.0, 0.2544], ["H", 0.6667, 0.1667, 0.2544], ["H", 0.8333, 0.5, 0.2544], ["H", 0.0, 0.8333, 0.2544], ["H", 0.0, 0.3333, 0.2544], ["Nd", 0.1316, 0.1409, 0.9289], ["Nd", 0.0396, 0.6375, 0.9252], ["O", 0.6735, 0.3597, 0.6282], ["O", 0.867, 0.4892, 0.7769], ["Nd", 0.3406, 0.2597, 0.7582], ["O", 0.4943, 0.4961, 0.6288], ["O", 0.05, 0.3801, 0.8218], ["O", 0.7585, 0.606, 0.7332], ["Al", 0.3338, 0.9994, 0.9503], ["Nd", 0.5056, 0.8466, 0.6677], ["Nd", 0.4615, 0.3999, 0.8307], ["O", 0.3606, 0.8924, 0.7913], ["Nd", 0.2425, 0.6013, 0.8525], ["Al", 0.4924, 0.5848, 0.7013], ["Al", 0.8681, 0.6779, 0.8334], ["O", 0.9902, 0.9864, 0.9642], ["O", 0.8505, 0.1778, 0.7813], ["O", 0.4646, 0.4302, 0.7194], ["Nd", 0.2804, 0.9975, 0.6587], ["O", 0.5924, 0.7731, 0.9071], ["O", 0.3387, 0.5442, 0.6798], ["O", 0.6753, 0.8484, 0.9644], ["O", 0.4155, 0.3325, 0.9205], ["O", 0.3639, 0.0412, 0.914], ["Al", 0.2018, 0.8675, 0.7166], ["O", 0.6465, 0.3323, 0.9629], ["O", 0.0773, 0.3351, 0.9173], ["O", 0.6594, 0.068, 0.881], ["O", 0.7155, 0.5336, 0.8493], ["O", 0.4874, 0.0003, 0.9651], ["O", 0.8509, 0.6594, 0.9645], ["O", 0.3366, 0.0346, 0.7308], ["Al", 0.3968, 0.2, 0.8957], ["O", 0.8153, 0.9247, 0.7433], ["O", 0.7181, 0.2215, 0.8305], ["O", 0.2618, 0.6192, 0.7985], ["O", 0.8357, 0.1634, 0.628], ["O", 0.5167, 0.5142, 0.9635], ["O", 0.0021, 0.4807, 0.9647], ["Al", 0.5174, 0.0932, 0.7219], ["O", 0.5944, 0.4521, 0.784], ["Nd", 0.1501, 0.5518, 0.7121], ["Al", 0.6285, 0.8747, 0.7461], ["Al", 0.1735, 0.4311, 0.7904], ["O", 0.6913, 0.4321, 0.6804], ["O", 0.6268, 0.0394, 0.7401], ["O", 0.8813, 0.085, 0.8368], ["Nd", 0.6713, 0.2631, 0.7803], ["O", 0.4873, 0.9911, 0.6295], ["O", 0.3534, 0.6631, 0.6279], ["Nd", 0.8094, 0.7895, 0.9308], ["Nd", 0.9174, 0.2364, 0.8799], ["O", 0.8734, 0.4265, 0.8905], ["O", 0.2864, 0.804, 0.6909], ["Al", 0.5798, 0.4218, 0.9413], ["O", 0.0251, 0.8333, 0.9089], ["O", 0.7017, 0.5311, 0.9134], ["O", 0.5358, 0.7513, 0.7171], ["Al", 0.764, 0.5772, 0.7708], ["Nd", 0.847, 0.8187, 0.7026], ["Al", 0.6636, 0.5208, 0.6498], ["Nd", 0.9462, 0.9775, 0.7941], ["O", 0.5596, 0.2759, 0.8747], ["O", 0.5369, 0.0775, 0.6845], ["O", 0.4746, 0.7869, 0.8373], ["O", 0.3704, 0.496, 0.8648], ["O", 0.1127, 0.7163, 0.7385], ["O", 0.8119, 0.6514, 0.6291], ["Nd", 0.3738, 0.56, 0.9204], ["O", 0.0359, 0.6825, 0.8393], ["O", 0.435, 0.1914, 0.7976], ["O", 0.1837, 0.8372, 0.9635], ["O", 0.603, 0.2788, 0.7325], ["O", 0.0942, 0.1268, 0.7583], ["O", 0.1795, 0.3578, 0.6281], ["Al", 0.4353, 0.7837, 0.8003], ["O", 0.8447, 0.1784, 0.9636], ["O", 0.637, 0.6379, 0.6765], ["O", 0.9873, 0.0036, 0.6284], ["Al", 0.5759, 0.1319, 0.8567], ["O", 0.1583, 0.3173, 0.9665], ["Nd", 0.9317, 0.184, 0.7358], ["O", 0.3917, 0.0241, 0.8468], ["Al", 0.3356, 0.0172, 0.8104], ["O", 0.5787, 0.8044, 0.7803], ["O", 0.8755, 0.0351, 0.908], ["O", 0.2295, 0.1529, 0.8797], ["Al", 0.8785, 0.2232, 0.8172], ["O", 0.1484, 0.9543, 0.8091], ["Al", 0.6368, 0.441, 0.7156], ["Nd", 0.7515, 0.2592, 0.6666], ["O", 0.3337, 0.1755, 0.6277], ["O", 0.3106, 0.1388, 0.9655], ["Al", 0.7254, 0.4498, 0.882], ["O", 0.887, 0.8376, 0.8483], ["O", 0.1311, 0.4179, 0.7529], ["O", 0.0888, 0.9064, 0.695], ["O", 0.945, 0.3498, 0.6987], ["Al", 0.3345, 0.5006, 0.643], ["Nd", 0.1291, 0.9163, 0.8647], ["Al", 0.0112, 0.3302, 0.9522], ["O", 0.3315, 0.6542, 0.9622], ["Al", 0.8381, 0.007, 0.6426], ["O", 0.2916, 0.367, 0.7977], ["Nd", 0.6452, 0.9912, 0.9306], ["Nd", 0.6881, 0.8674, 0.8615], ["O", 0.2274, 0.65, 0.8996], ["Nd", 0.0964, 0.706, 0.7879], ["O", 0.864, 0.7227, 0.7952], ["O", 0.1603, 0.8229, 0.6276], ["O", 0.6763, 0.8591, 0.6277], ["O", 0.7938, 0.9932, 0.6789]]}, "definitions": "The barrier for holes is the channel's valence edge less the insulator's, and that for electrons is the insulator's conduction edge less the channel's. By our own rule, the glass's valence edge passes over one filled level for every 20 anions, which in oxides usually puts it 0.2 to 0.7 eV under the highest, and with nitrogen can put it further. Its conduction edge passes over up to as many empty levels that are spread over fewer than ten atoms.", "run_times": ["r²SCAN and HSE06 on the channel's crystal in our DFT code (8 atoms): 8 s on 16 vCPUs (Intel Xeon).", "melt, quench and vibrations of the glass with PET-MAD, 6 runs (105 atoms): 1,451 to 5,442 s each on 4 vCPUs (AMD EPYC, Intel Xeon).", "r²SCAN relaxation of the glass in our DFT code, 6 runs (105 atoms): 212 to 627 s each on 16 vCPUs (AMD EPYC, Intel Xeon).", "levels of the glass in our DFT code, once with HSE06 and twice with dielectric-dependent PBE0, 6 runs (105 atoms): 181 to 451 s each on 16 vCPUs (AMD EPYC).", "melt and quench of the insulator on the channel with PET-MAD, 10 runs (280 atoms): 834 to 1,718 s each on 16 vCPUs (AMD EPYC).", "r²SCAN relaxation of the stack in our DFT code, 10 runs (376 atoms): 220 to 692 s each on 16 vCPUs (AMD EPYC, Intel Xeon)."]}